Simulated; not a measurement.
{"formula": "BiUTe", "space_group": "P4/nmm", "property": "optical response and colour of a metal", "method": {"name": "r²SCAN+rVV10", "program": "dft", "known_error": "In our tests on 21 metals, its reflectance near 633 nm missed the measured one by 4 percentage points in the median, but by 19 to 28 in copper, TiN and AuAl₂, and in an earlier test by 38 in VN."}, "notes": ["The spectrum is that of independent particles, without local fields or spin–orbit coupling. The free electrons' damping isn't calculated, but taken as 0.1 eV. The transitions between bands are smeared by 0.1 eV, and their lifetimes, which would smooth peaks and dips, are left out.", "A reflectance is a flat surface's at normal incidence, and the colour is that of its mirror reflection in daylight. They and ε are means over polarisations. The film is free-standing and has that mean ε, and the sunlight is AM1.5G. The sphere is far smaller than the wavelength, and a value for a range is a mean over photon energy. The dip is the lowest clear local minimum from 390 to 750 nm, and its place is only rough.", "The lowest plasmon is taken as the first energy at which ε₁ rises through zero with an ε₂ under 2, or under 5 if that zero is sharp. The strongest peak of energy loss can lie far higher. Over 8 eV ε₁ often grazes zero, so the plasmon can be many eV wide, and another zero could have counted. Its energy hasn't been tested against measurement.", "The remaining notes are on the crystal's structure and ground state.", "A partly filled 5f shell has several states in r²SCAN, and a calculation can end in one that is up to 0.1 eV per atom above the lowest, with another gap and another ranking of the magnetic orders. In our tests, r²SCAN's volumes for metals with moments on uranium ran from 4% too small to 7% too large.", "DFT can miss strong correlation in the 5f bands of uranium, so the real states at the Fermi level may be quite different.", "r²SCAN+rVV10 can give a metal moments that are too large, or that the real one lacks, and can choose the wrong order."], "caution": "The crystal's structure or ground state is in some doubt; see the notes after the results.", "values": {"unscreened_plasma_energy_of_free_electrons_eV": 3.95, "least_unscreened_plasma_energy_over_polarisations_eV": 0.65, "polarisation_of_plasmon_and_onset": "across c", "lowest_plasmon_eV": 15.47, "interband_onset_eV": null, "reflectance_percent": {"450 nm": 37, "550 nm": 33, "633 nm": 33, "650 nm": 35}, "permittivity_at_633_nm": {"ε1": 5.5, "ε2": 5.3}, "dip_in_reflectance": {"wavelength_nm": 600, "reflectance_percent": 30}, "interband_ε2": {"0.5 eV": 26, "0.75 eV": 36, "1 eV": 23, "1.25 eV": 8.8, "1.5 eV": 7.0, "2 eV": 5.2, "3 eV": 11, "5 eV": 11}, "colour_CIELAB": {"L*": 64, "a*": -1, "b*": -5, "C*": 5}, "sunlight_absorbed_by_an_opaque_piece_percent": 50, "daylight_through_a_10_nm_film_percent": 47, "width_of_hyperbolic_range_eV": 0.72, "absorption_of_a_small_sphere_in_water_um2_per_um3": {"400 to 700 nm": 15, "700 to 1350 nm": 7.6}, "mean_interband_ε2_from_800_to_2500_nm": 20}, "structure": {"origin_choice": 2, "cell": {"a": 4.423, "c": 9.37}, "sites": [["Bi", "2a", 0.75, 0.25, 0], ["U", "2c", 0.25, 0.25, 0.281], ["Te", "2c", 0.25, 0.25, 0.6287]], "relaxed_in": "r²SCAN+rVV10", "starting_structure": "a calculated one from the Materials Project"}, "ground_state": {"method": "r²SCAN+rVV10", "program": "dft", "energy_above_hull_meV_per_atom": 0, "magnetic_order": "ferromagnetic", "kind_of_order_is_decided_in_this_method": false}, "notes_on_the_results": {"notes": ["The free electrons' plasma energy is 3.95 eV (4.8 across c and 0.7 along c). The plasmon is given for light polarised across c, where the crystal conducts best. That polarisation's ε₁ first rises through zero at 1.95 eV, but with an ε₂ of 4.9 that is too damped to count as a plasmon. With such a loss a zero counts only if its width is under a fifth of its energy, and this one's width is 0.54 eV. The lowest zero that is sharp, or has little loss, is the plasmon at 15.47 eV.", "Up to 8 eV, the mean ε₂ of the transitions between bands has local peaks of 41 at 0.8 eV and 14 at 3.5 eV. For light polarised across c, the ε₂ of the transitions between bands is already over 1 at 0.3 eV, the lowest energy that is looked at, so no onset is given. A clear window, in which it stays under 1 just above the plasmon, is looked for only where the plasmon lies under 5 eV.", "At 633 nm, depending on the polarisation, it reflects 30% across c and 38% along c, a contrast of 8 points.", "Between 0.5 and 5 eV, a small sphere of it in water absorbs with its most prominent peak at 1.79 eV, where its cross-section for each volume is 27 μm² per μm³ and ε is −3.1 + 4.9i for the polarisation that absorbs most. By 5 eV that cross-section has risen further, to 45. The sphere's plasmon needs ε₁ near −3.5 and a small ε₂.", "From 0.98 eV to 1.70 eV the crystal is hyperbolic: ε₁ is negative for one polarisation and positive for another, and in both larger in size than ε₂. The loss matters least at 1.20 eV, where ε is −25 + 14i across c and 17 + 4.5i along c. Its lower end is set by the negative ε₁, and just beyond it ε is −39 + 40i across c. Its upper end is set by the negative ε₁, and just beyond it ε is −5.1 + 5.2i across c. The next widest such range is from 0.33 to 0.60 eV.", "These are the figures of the magnetic order that is given, and can change much with that order. The plasma energy and colour can be far off if the moments are false. Correlation, which makes the electrons of a narrow f band heavier, is left out, so the real plasma energies are probably lower. r²SCAN+rVV10 misplaces the f levels of uranium, so the transitions from or to them are unreliable.", "The remaining notes are on the crystal's structure and ground state.", "The ground state's moments on uranium are the spins alone, without the orbital moments that spin–orbit coupling brings. The real moments on uranium, and their order, may be quite different, and in many such metals they vanish.", "The magnetic order is undecided, since the lowest states are too close to rank with confidence."]}, "run_times": {"this_property": ["r²SCAN+rVV10 single point with independent-particle optics (6 atoms, 512 k-points, 74 empty bands, spin-polarised): 48 min on 4 vCPUs (AMD EPYC)."]}}